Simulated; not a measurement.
{"formula": "Cu2O", "space_group": "Cmcm", "property": "large polarons", "method": {"name": "r²SCAN, by Fröhlich's model and Feynman's solution of it, from the band masses, the Born charges and the vibrations at Γ", "program": "dft", "known_error": "In our tests on six simple semiconductors and halides, the electrons' coupling lay within 20% of the value that follows from measurements in five (listed by Devreese, arXiv:cond-mat/0004497) and was half of it in CuCl (whose measured phonon we took from memory), and holes, edges of d or f bands and compounds of Pb, Bi or Po weren't tested."}, "notes": ["Masses are in electron masses, at the polar phonons' energy from each band edge, and α is the Fröhlich coupling. The model leaves out short-range forces, which can trap a carrier whatever its α.", "Here k is in the reciprocal vectors of the cell that is given.", "The remaining notes are on the crystal's structure and ground state.", "r²SCAN binds monovalent Cu in oxides too weakly against divalent Cu and the metal, by about 0.1 eV for each Cu atom in our test against measurement. So it makes Cu₂O unstable against CuO and Cu, though the real one is stable.", "r²SCAN puts Cu's and Ag's filled d levels too high, so such a compound's gap is typically 0.8 to 1.5 eV too narrow, and can close."], "caution": "Some of these results are doubtful; see the notes after them.", "structure": {"cell": {"a": 3.692, "b": 7.215, "c": 5.888}, "sites": [["Cu", "4a", 0, 0, 0], ["Cu", "4c", 0, 0.311, 0.25], ["O", "4c", 0, 0.8437, 0.25]], "relaxed_in": "r²SCAN", "starting_structure": "a calculated one from the Open Quantum Materials Database"}, "values": {"electron_frohlich_coupling": 0.367, "electron_polaron_binding_meV": 17, "electron_polaron_mass_m_e": 1.3, "hole_frohlich_coupling": 0.29, "hole_polaron_binding_meV": 14, "hole_polaron_mass_m_e": 1.1, "mean_longitudinal_polar_phonon_meV": 46}, "ground_state": {"method": "r²SCAN", "program": "dft", "energy_above_hull_meV_per_atom": 120, "magnetic_order": "none"}, "notes_on_the_results": {"notes": ["ε∞ is 7.76 and ε₀ is 8.79, and 1/ε∞ − 1/ε₀, as a mean over directions, is 0.0151. The longitudinal polar modes that screen most lie between 17 and 85 meV. One mean stands for them only roughly.", "Electrons, at Γ: the conductivity mass is 1.2, and α uses ⟨√m⟩² = 1.6. Summed over the polar modes, α is 0.37, and with a mean phonon of 45 meV the length √(ħ/2mω) is 7.2 Å. The polaron is bound by 16.5 meV, and its mass is 1.3. With the band's anisotropy, the coupling adds to the polaron's mass, to first order, as α = 0.40 would in a round band. By direction and band, the masses run from about 0.85 to 5.1 or more, so one mass stands for them only roughly.", "Holes, at the zone-boundary point k = (0.5, 0.5, 0): the conductivity mass is 1.0, and α uses ⟨√m⟩² = 1.3. Summed over the polar modes, α is 0.29, and with a mean phonon of 48 meV the length √(ħ/2mω) is 8.0 Å. The polaron is bound by 13.9 meV, and its mass is 1.1. With the band's anisotropy, the coupling adds to the polaron's mass, to first order, as α = 0.44 would in a round band. By direction and band, the masses run from about 0.34 to 8.8 or more, so one mass stands for them only roughly.", "Each band within 0.12 eV of an edge is calculated out to 0.4 Å⁻¹ from it, and interpolated smoothly between the calculated directions. The conductivity mass is from the carriers' mean squared speed in those bands, by Boltzmann's weights. Their kT is set to two fifths of the phonons' energy, so that a parabolic band's current would be carried at that energy.", "For the coupling and the range of masses, a band is taken as a parabola in each direction, which understates α and the polaron's mass where it flattens further out. Where it doesn't reach the phonons' energy, the parabola is fitted where it comes nearest to that, and is rough. In the coupling, a split-off band counts by its Boltzmann factor at 300 K, or is left out if it's over 0.04 eV away and flat in some direction. A polaron's mass is the conductivity mass times the factor that Feynman's whole solution gives for the ellipsoid that best fits its band.", "With so narrow a calculated gap, ε∞ and a light band's mass can be far off, and the polarons' values with them.", "The remaining notes are on the crystal's structure and ground state.", "Another structure of this formula, a measured one (COD 9007497) in space group Pn-3m, lies 93 meV per atom below the crystal."]}, "run_times": {"this_property": ["r²SCAN DFPT Γ-point phonons, permittivity and Born charges with their ground state (6 atoms, 400 k-points, further k-points of its own for the field's response): 40 s on 16 vCPUs (AMD EPYC).", "r²SCAN single point with band energies, 13 runs (6 atoms, 400 k-points): from 6 s to 52 s (both of those: bands at 15 k-points) on 4 vCPUs, summing to 3.3 min.", "Together these used 24 vCPU-minutes."]}}